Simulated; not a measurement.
{"formula": "CeAc2CoO6", "space_group": "P2_1/c", "property": "magnetic ground state among collinear orders", "method": {"name": "r²SCAN+U (U = 1 eV on Ce and 2.3 eV on Co)", "program": "dft", "known_error": "On oxides and halides with a U in our tests, it told rightly whether a magnet has a net moment or is an antiferromagnet in 158 of 184, missed measured ordered moments by 0.3 μB on average, and gave an order to 10 of 11 that really have none."}, "notes": ["The moments are spins alone, and a site's is that within a sphere whose radius is about 0.4 of its atom's shortest bond.", "The values with spin–orbit coupling rest on a further run, with no atom moved and the spins started along c. All the others leave it out.", "In our tests on oxides, the gap in r²SCAN with a U missed measured ones by 0.5 eV on average, and was about as often too wide as too narrow."], "caution": "Some of these results are doubtful; see the notes after them.", "values": {"magnetic_order": "antiferromagnetic", "kind_of_order_is_decided_in_this_method": false, "net_moment_μB_per_formula_unit": 0.0, "site_moments_μB": {"Co": [2.63, -2.63]}, "with_spin_orbit": {"sizes_of_spin_moments_μB": {"Co": 2.63}}, "without_it_on_the_same_k_points": {"sizes_of_spin_moments_μB": {"Co": 2.63}}, "list_of_orders": [{"order": "the ground state's order (spins opposed in none of the Co–Co pairs at 5.91 Å, all at 5.95 Å, all at 6.00 Å and none at 6.03 Å)", "energy_meV_per_magnetic_atom": -0.2}, {"order": "parallel spins", "energy_meV_per_magnetic_atom": 0}, {"order": "spins opposed in all of the Co–Co pairs at 5.91 Å, half at 5.95 Å, half at 6.00 Å and all at 6.03 Å", "energy_meV_per_magnetic_atom": 0.0}, {"order": "spins opposed in none of the Co–Co pairs at 5.91 Å, half at 5.95 Å, half at 6.00 Å and none at 6.03 Å", "energy_meV_per_magnetic_atom": 0.3}]}, "structure": {"cell": {"a": 5.912, "b": 6.034, "c": 10.245, "beta": 124.55}, "sites": [["Ce", "2a", 0, 0, 0], ["Co", "2d", 0.5, 0, 0.5], ["Ac", "4e", 0.2648, 0.0478, 0.7514], ["O", "4e", 0.1558, 0.0342, 0.2553], ["O", "4e", 0.2661, 0.7012, 0.0549], ["O", "4e", 0.3536, 0.2078, 0.0516]], "relaxed_in": "r²SCAN+U (U = 1 eV on Ce and 2.3 eV on Co)", "starting_structure": "a calculated one from the Alexandria database"}, "ground_state": {"method": "r²SCAN+U", "program": "dft", "energy_above_hull_meV_per_atom": 62}, "notes_on_the_results": {"notes": ["By their coarse meshes of k-points, the list's energies can be several meV off.", "The magnetic order is undecided, since the lowest states are too close to rank with confidence. One of them has a net moment of 3.0 μB per formula unit, and the values are for another. Spins are parallel out to 5.91 Å, and opposed in all of the Co–Co pairs at 5.95 Å and in all at 6.00 Å. The spins form alternating (001) layers, 4.2 Å apart.", "This is the lowest state found from nine collinear starts. The list's distances and energies, per Co, are from rougher runs with fewer k-points, on the structure relaxed from parallel spins. With the full k-points, and relaxed only where that promised a gain, this state lies 0.2 meV per Co below parallel spins. Relaxing this order promised next to no gain, so its structure is the one to which the parallel start relaxed. In the rougher runs, an opposed order at +0.9 meV per Co has a gap in r²SCAN+U that is 0.10 eV wider than parallel spins'. The list leaves out further states, from +0.9 up.", "The electrons with a U may settle in several states, and this is the lowest that a search found in this cell."]}}